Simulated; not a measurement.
{"formula": "La4N3", "space_group": "R-3m", "property": "optical response and colour of a metal", "method": {"name": "r²SCAN+rVV10", "program": "dft", "known_error": "In our tests on 21 metals, its reflectance near 633 nm missed the measured one by 4 percentage points in the median, but by 19 to 28 in copper, TiN and AuAl₂, and in an earlier test by 38 in VN."}, "notes": ["The spectrum is that of independent particles, without local fields or spin–orbit coupling. The free electrons' damping isn't calculated, but taken as 0.1 eV. The transitions between bands are smeared by 0.1 eV, and their lifetimes, which would smooth peaks and dips, are left out.", "Local fields would change ε most for light polarised perpendicular to its layers. r²SCAN+rVV10 misplaces the f levels of La, so the transitions from or to them are unreliable."], "caution": "Some of these results are doubtful; see the notes after them.", "structure": {"cell": {"a": 3.724, "c": 38.005}, "sites": [["La", "6c", 0, 0, 0.1163], ["La", "6c", 0, 0, 0.3719], ["N", "3a", 0, 0, 0], ["N", "6c", 0, 0, 0.2484]], "relaxed_in": "r²SCAN+rVV10", "starting_structure": "a calculated one, made by putting other elements into a structure from the Materials Project or the Crystallography Open Database and relaxing it with the learned potential PET-OMat"}, "values": {"unscreened_plasma_energy_of_free_electrons_eV": null, "reflectance_percent": null, "colour_CIELAB": null}, "ground_state": {"method": "r²SCAN+rVV10", "program": "dft", "energy_above_hull_meV_per_atom": 0, "magnetic_order": "ferromagnetic", "kind_of_order_is_decided_in_this_method": false}, "notes_on_the_results": {"notes": ["The DFT code's run for the spectrum lost most of the crystal's weak moments, so these figures aren't those of its magnetic state. They aren't given as values.", "The free electrons' plasma energy is 2.82 eV (3.3 across c and 1.4 along c). The plasmon is given for light polarised across c, where the crystal conducts best. That polarisation's ε₁ first rises through zero at 1.85 eV, but with an ε₂ of 3.3 that is too damped to count as a plasmon. With such a loss a zero counts only if its width is under a fifth of its energy, and this one's width is 0.70 eV. The lowest zero that is sharp, or has little loss, is the plasmon at 11.77 eV.", "The transitions between bands give a mean ε₂ of 53 at 0.5 eV, 15 at 1 eV, 3.2 at 2 eV, 4.8 at 3 eV and 5.8 at 5 eV. Up to 8 eV, it has local peaks of 54 at 0.5 eV and 6.9 at 3.4 eV. For light polarised across c, their ε₂ is already over 1 at 0.3 eV, the lowest energy that is looked at, so no onset is given. A clear window, in which it stays under 1 just above the plasmon, is looked for only where the plasmon lies under 5 eV.", "At 633 nm (1.96 eV) the mean ε is 1.0 + 3.8i, which carries no surface plasmon at this wavelength, so that the quality −ε₁/ε₂ counts as 0, and a flat surface reflects 21%, as a mean over polarisations. By axis, ε is 1.0 + 2.8i across c and 1.0 + 5.8i along c. By axis it reflects 17% across c and 30% along c, a contrast of 13 points.", "It reflects 22% at 450 nm, 22% at 550 nm and 25% at 650 nm, with a dip to 15% at 596 nm. In daylight that is a lightness L* of 52, with a* = −4 (red is positive and green negative) and b* = −6 (yellow is positive and blue negative), for a chroma of 7.", "An opaque piece absorbs 59% of sunlight (AM1.5G), and a free film 10 nm thick, with its ε averaged over directions, would pass 66% of daylight.", "A sphere of it in water, far smaller than the wavelength, has a cross-section for absorption, in μm² for each μm³, of 16 from 400 to 700 nm and 18 from 700 to 1350 nm, as means over photon energy. Between 0.5 and 5 eV its most prominent peak is at 1.64 eV, where it is 31 and ε is −2.9 + 4.5i for the polarisation that absorbs most. By 5 eV it has risen further, to 46. The sphere's plasmon needs ε₁ near −3.5 and a small ε₂.", "From 800 to 2500 nm the transitions between bands give a mean ε₂ of 20. Within that range their ε₂ is 53 at 0.5 eV, 26 at 0.75 eV, 15 at 1 eV, 9.5 at 1.25 eV and 5.9 at 1.5 eV.", "From 1.59 eV to 1.85 eV, ε₁ is negative for one polarisation and positive for another, and that is the widest of several such stretches. But to count as hyperbolic it has to be larger in size than ε₂ in both, and no such range is 0.05 eV wide. Within that stretch it comes nearest at 1.67 eV, where ε is −2.4 + 4.2i across c and 2.1 + 3.7i along c.", "The remaining notes are on the crystal's structure and ground state.", "The magnetic order is undecided, since no order with opposed spins was tried. DFT often gives a metal weak moments that the real one lacks, so this one's may not be real."]}, "run_times": {"this_property": ["r²SCAN+rVV10 single point with independent-particle optics (7 atoms, 675 k-points, 92 empty bands, spin-polarised): 12 min on 16 vCPUs (AMD EPYC)."]}}